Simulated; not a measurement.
{"formula": "LaGdIr2P2O2", "space_group": "P4mm", "property": "relaxed structure and formation energy", "method": {"name": "r²SCAN", "program": "our DFT code", "known_error": "On compounds other than oxides and halides in our tests, it missed measured formation enthalpies by 0.06 eV per atom and volumes by 1.6% on average. Its competing phases and elements may have used any of our builds. Put on one zero, their energies agreed within 0.13 meV per atom in nine of ten, but about one magnetic run in fifty ended in another state."}, "notes": ["A learned potential took the relaxation's first steps, and DFT finished it. No distortion of lower symmetry was looked for, except any that an order of spins or orbitals brings, so the crystal may be unstable against one.", "The values with spin–orbit coupling rest on a further run, with no atom moved and the spins started along c. All the others leave it out. In our tests on six compounds, our DFT code and VASP differed by 0.01 eV per atom on average in the coupling's effect on the formation energy.", "The hull is built from a list of measured and predicted phases of these elements, in the same method. Most of those were relaxed by a learned potential and then loosely by DFT, which in a few left the potential's cell as it was.", "In our tests the cohesive energies of 22 transition metals missed by 0.4 eV per atom on average, and a compound carries its elements' errors in proportion.", "The states at the Fermi level are averaged over about 0.1 eV.", "A label such as P1 counts that element's sites, in the structure's order.", "Our list of phases has no other structure of this formula, so none was compared.", "r²SCAN can choose the wrong magnetic order in a metal."], "caution": "Some of these results are doubtful; see the notes after them.", "structure": {"cell": {"a": 3.974, "c": 8.431}, "sites": [["La", "1a", 0, 0, 0], ["Gd", "1b", 0.5, 0.5, 0.2832], ["Ir", "2c", 0.5, 0, 0.6346], ["P", "1a", 0, 0, 0.4833], ["P", "1b", 0.5, 0.5, 0.7872], ["O", "2c", 0.5, 0, 0.1509]], "relaxed_in": "r²SCAN", "before_relaxation": {"source": "a calculated one from the Open Quantum Materials Database", "space_group": "P4mm", "cell": {"a": 3.991, "c": 8.313}, "sites": [["La", "1a", 0, 0, 0], ["Gd", "1b", 0.5, 0.5, 0.284], ["Ir", "2c", 0.5, 0, 0.6356], ["P", "1a", 0, 0, 0.4798], ["P", "1b", 0.5, 0.5, 0.7932], ["O", "2c", 0.5, 0, 0.1517]]}}, "values": {"formation_energy_eV_per_atom": -2.152, "energy_above_hull_meV_per_atom": 3, "cohesive_energy_eV_per_atom": 6.48, "band_gap_eV": 0.0, "states_at_fermi_level_per_eV_per_atom": 0.24, "unenhanced_sommerfeld_coefficient_mJ_per_K2_per_mol_of_atoms": 0.57, "density_g_per_cm3": 9.66, "volume_Å3_per_atom": 16.64, "magnetic_order": "antiferromagnetic", "kind_of_order_is_decided_in_this_method": false, "net_moment_μB_per_formula_unit": 0.0, "formation_energy_with_spin_orbit_eV_per_atom": -2.139, "band_gap_with_spin_orbit_eV": 0.0, "states_at_fermi_level_with_spin_orbit_per_eV_per_atom": 0.28, "dimensions_of_bonding": 3, "is_polar": true, "nearest_neighbours_Å": {"Gd–O": 2.28, "Ir–P": 2.36, "La–O": 2.36}, "neighbours": {"La": "4 O at 2.36 Å and 4 P at 3.33 Å", "Gd": "4 O at 2.28 Å and 4 P at 3.28 Å", "Ir": "4 P (2 at 2.36 and 2 at 2.37 Å) and 4 Ir at 2.81 Å [IrP₄ tetrahedron, angles 107 to 115°]", "P1": "4 Ir at 2.36 Å and 4 Gd at 3.28 Å", "P2": "4 Ir at 2.37 Å and 4 La at 3.33 Å", "O": "2 Gd at 2.28 Å and 2 La at 2.36 Å"}, "shortest_distances_of_other_pairs_Å": {"Gd–Ir": 3.57, "La–Ir": 3.67, "La–Gd": 3.69, "La–La": 3.97, "Gd–Gd": 3.97}, "lowest_mixture_of_other_formulas": [{"formula": "GdIrPO", "space_group": "P4/nmm", "share_of_atoms": 0.5, "formation_energy_eV_per_atom": -2.127, "structure_is_from": "OQMD"}, {"formula": "LaIrPO", "space_group": "P4/nmm", "share_of_atoms": 0.5, "formation_energy_eV_per_atom": -2.183, "structure_is_from": "Alexandria"}], "energy_above_that_mixture_meV_per_atom": 3}, "notes_on_the_results": {"notes": ["Through its 4 P and 4 O, La shares faces with 4 La, edges with 4 Gd and 4 Ir, and corners with 4 La and 8 Ir. Through its 4 P and 4 O, Gd shares faces with 4 Gd, edges with 4 La and 4 Ir, and corners with 4 Gd and 8 Ir. Through its 4 P, Ir shares edges with 2 La, 2 Gd and 4 Ir, and corners with 4 La, 4 Gd and 4 Ir (Ir–P–Ir 114 to 115°).", "The formation energy is relative to double hcp La, ferromagnetic hcp Gd, fcc Ir, black P (measured enthalpies usually start from red P or else from white P, which lies higher) and O₂ molecules.", "The magnetic order is undecided, since the lowest states are too close to rank with confidence.", "Its electrons could fill whole bands, but these overlap the next by at least 0.70 eV."]}, "run_times": {"relaxation_and_ground_state": ["The learned potential PET-OMat, first guess at the structure, which DFT may not use (8 atoms): 9 s on 4 vCPUs (AMD EPYC).", "Our DFT code, r²SCAN single point, 7 runs (8 atoms, spin-polarised): from 13 s (64 k-points) to 59 s (648 k-points) on 4 vCPUs (Intel Xeon), summing to 4.0 min.", "Our DFT code, r²SCAN single point, 6 runs (16 atoms, spin-polarised): from 16 s (200 k-points, light settings) to 51 s (192 k-points, light settings) on 16 vCPUs (Intel Xeon), summing to 2.8 min.", "Our DFT code, r²SCAN relaxation (8 atoms, 294 k-points, spin-polarised, 6 steps): 17 s on 16 vCPUs (Intel Xeon).", "Our DFT code, r²SCAN single point with band energies (16 atoms, 400 k-points, bands at 87 k-points, spin-polarised): 54 s on 16 vCPUs (Intel Xeon).", "Our DFT code, r²SCAN single point with density of states (16 atoms, 75 k-points, 600-point k-mesh for the density of states, spin-polarised): 20 s on 16 vCPUs (Intel Xeon).", "Our DFT code, r²SCAN+SOC single point with density of states (16 atoms, 75 k-points, 600-point k-mesh for the density of states): 54 s on 16 vCPUs (Intel Xeon).", "Together these used 1.7 vCPU-hours."]}}